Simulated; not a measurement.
{"formula": "V2MoTe5Se", "space_group": "Cm", "property": "electric field gradients and quadrupole couplings", "method": {"name": "r²SCAN+rVV10", "program": "dft", "known_error": "In our tests on 74 crystals, none a known magnet or with a U, 83 quadrupole couplings lay typically 10% from the measured ones, but small ones can be far off, and in four salts with nearly degenerate d orbitals Fe's Mössbauer splittings were mostly 1.6 to 3 times too large."}, "notes": ["The gradients are for atoms at rest. Vzz is the tensor's principal value of largest size. A coupling is the size of eQVzz/h, for the isotope's tabulated quadrupole moment Q (Stone, IAEA, INDC(NDS)-0833, 2021). A site's number counts its element's sites in the structure's order.", "Spin–orbit coupling is left out, which can move the gradients at and beside Te. In our tests it moved some heavy elements' by next to nothing, and Bi's in Bi₂Se₃ by over half.", "The remaining notes are on the crystal's structure and ground state.", "The ground state's band edges weren't searched for again with spin–orbit coupling, so its gap with that may be too wide. The ground state's two gaps alone don't show whether spin–orbit coupling has inverted the bands.", "r²SCAN+rVV10 can choose the wrong magnetic order, or give one to a crystal that really has none."], "caution": "The crystal's structure or ground state is in some doubt; see the notes after the results.", "structure": {"cell": {"a": 6.174, "b": 10.641, "c": 7.153, "beta": 106.24}, "sites": [["V", "4b", 0, 0.1625, 0], ["Mo", "2a", 0.4833, 0, -0.0011], ["Te", "2a", 0.2462, 0, 0.2681], ["Te", "4b", 0.0791, 0.3328, 0.7459], ["Te", "4b", 0.2449, 0.3335, 0.2536], ["Se", "2a", 0.0847, 0, 0.7767]], "relaxed_in": "r²SCAN+rVV10", "starting_structure": "a calculated one, made by putting other elements into a structure from the Materials Project or the Crystallography Open Database and relaxing it with the learned potential PET-OMat"}, "values": {"sites": {"V": {"Vzz_1e21_V_per_m2": -4.83, "asymmetry": 0.62, "isotope": "51V", "quadrupole_coupling_size_MHz": 6.08, "highest_NQR_line_MHz": 1.25}, "Mo": {"Vzz_1e21_V_per_m2": -10.7, "asymmetry": 0.34, "isotope": "95Mo", "quadrupole_coupling_size_MHz": 5.67, "highest_NQR_line_MHz": 1.67}, "Te1": {"Vzz_1e21_V_per_m2": -20.6, "asymmetry": 0.15}, "Te2": {"Vzz_1e21_V_per_m2": -15.1, "asymmetry": 0.17}, "Te3": {"Vzz_1e21_V_per_m2": -20.1, "asymmetry": 0.3}, "Se": {"Vzz_1e21_V_per_m2": -10.6, "asymmetry": 0.3}}}, "ground_state": {"method": "r²SCAN+rVV10", "program": "dft", "energy_above_hull_meV_per_atom": 134, "magnetic_order": "antiferromagnetic"}, "notes_on_the_results": {"notes": ["By Löwdin's projections, V's d orbitals hold 3.94 electrons, and dxy + dx²−y² − (dxz + dyz)/2 − dz² is −0.16, with z along the axis of Vzz. These counts move charge from anions to cations, so they compare only between sites with like neighbours, and to about 0.03 electron. A positive imbalance makes Vzz more positive, but uneven p orbitals, which aren't counted, often outweigh it.", "The gradients are those of the magnetic state, whose order, uneven filling of the orbitals or slight distortion can give a site a gradient or an asymmetry that the structure's symmetry forbids. Where it makes a site's atoms differ, the largest is given. Vzz runs from −10.7 to −9.6 at Mo, from −20.6 to −16.4 at Te1, from −15.1 to −12.9 at Te2 and from −10.6 to −8.4 at Se. An NQR line leaves out the hyperfine field of that order, which would split it.", "The remaining notes are on the crystal's structure and ground state.", "In its magnetic order, a distortion shifts atoms by up to 0.04 Å, which is averaged out in the structure that is given.", "Calculated moments can open a gap as narrow as this crystal's in one that is really a metal, as r²SCAN's do in TaSe₂, though a real gap may also be wider."]}, "run_times": {"this_property": ["r²SCAN+rVV10 single point with electric field gradients (36 atoms, 128 k-points, spin-polarised): 12 min on 16 vCPUs (AMD EPYC).", "r²SCAN+rVV10 single point (36 atoms, 128 k-points, spin-polarised): 17 min on 16 vCPUs (AMD EPYC).", "Together these used 7.9 vCPU-hours."]}}